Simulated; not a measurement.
{"formula": "Cu2BeSnTe4", "space_group": "I-4", "property": "phonon spectrum", "method": {"name": "harmonic phonons by finite displacements in r²SCAN+rVV10", "program": "The DFT code for the forces and phonopy 4.13 for the interpolation, with our own scripts for the force constants and sums", "known_error": "In our tests of r²SCAN on insulators without moments, the highest optical frequency at Γ, without any longitudinal shift, was typically 1.3% from the measured one (91 crystals) and the entropy at 298 K 1.2% (62), with nine in ten within about 6 and 4%, but one soft polar mode was 30% too low."}, "notes": ["The force constants are from frozen waves at 4 distinct wavevectors, on a superlattice that is at least 11 Å across.", "The LO–TO splitting is from Born charges and ε∞ found by perturbation theory with r²SCAN.", "The optical frequencies at Γ are without the shift of the longitudinal modes.", "The sums over the modes are given whether or not the crystal survives to each temperature, and leave out anharmonicity and thermal expansion.", "An instability between the calculated wavevectors could be missed, as could a weak one to a uniform strain.", "The Debye temperature is that of a Debye spectrum with the same mean frequency, and can lie far from the usual one, which rests on the sound waves.", "The dispersion's lines are in the reciprocal axes of the conventional cell, and run from Γ up to the wave that doubles the primitive cell. A point with * is interpolated, which is least sure for the lowest branches, and can make a real mode imaginary. At ζ = 0 the longitudinal modes have their shift for that direction.", "Wavevectors q are in the reciprocal axes of the conventional cell.", "The values leave out spin–orbit coupling.", "The remaining notes are on the crystal's structure and ground state.", "The ground state's two gaps alone don't show whether spin–orbit coupling has inverted the bands.", "r²SCAN+rVV10 puts Cu's and Ag's filled d levels too high, so such a compound's gap is typically 0.6 to 1.1 eV too narrow, and can close.", "With spin–orbit coupling a gap in r²SCAN+rVV10 is usually too narrow, unless the bands are inverted, so it needn't be nearer the real one than the gap without."], "structure": {"cell": {"a": 5.992, "c": 11.874}, "sites": [["Cu", "2a", 0, 0, 0], ["Cu", "2c", 0, 0.5, 0.25], ["Be", "2b", 0, 0, 0.5], ["Sn", "2d", 0, 0.5, 0.75], ["Te", "8g", 0.2251, 0.259, 0.3866]], "relaxed_in": "r²SCAN+rVV10", "starting_structure": "a calculated one, made by putting other elements into a structure from the Materials Project or the Crystallography Open Database and relaxing it with the learned potential PET-OMat"}, "values": {"has_imaginary_modes": false, "highest_frequency_cm-1": 445, "optical_frequencies_at_gamma_cm-1": [58, 58, 78, 80, 80, 87, 133, 136, 147, 151, 151, 158, 170, 170, 175, 184, 184, 193, 409, 431, 431], "highest_longitudinal_frequency_at_gamma_cm-1": 437, "frequencies_at_zone_boundary_cm-1": {"q = (1/2, 1/2, 0)": [43, 44, 45, 47, 53, 53, 75, 79, 112, 121, 136, 144, 155, 158, 162, 166, 167, 178, 186, 188, 193, 412, 433, 445], "q = (0, 0, 1)": [45, 45, 53, 53, 60, 64, 64, 69, 88, 108, 144, 152, 154, 154, 160, 169, 169, 178, 186, 186, 196, 415, 441, 441], "q = (1/2, 0, 1/2)": [49, 51, 58, 61, 65, 72, 84, 86, 97, 105, 127, 133, 147, 159, 166, 167, 173, 176, 185, 191, 192, 399, 437, 439]}, "dispersion_cm-1": {"(ζ, 0, 0)": {"ζ = 0": [0, 0, 0, 58, 58, 78, 80, 81, 87, 133, 136, 147, 151, 151, 158, 170, 171, 175, 184, 188, 193, 409, 431, 437], "ζ = 1/4*": [29, 33, 48, 60, 63, 70, 76, 83, 89, 125, 133, 140, 149, 156, 161, 169, 172, 174, 185, 189, 192, 404, 433, 437], "ζ = 1/2*": [50, 52, 55, 56, 73, 78, 81, 82, 94, 110, 125, 134, 146, 159, 166, 168, 173, 176, 185, 191, 192, 399, 437, 439], "ζ = 3/4*": [50, 52, 55, 59, 62, 67, 71, 74, 93, 113, 129, 142, 150, 159, 162, 170, 171, 178, 187, 189, 192, 407, 440, 440], "ζ = 1": [45, 45, 53, 53, 60, 64, 64, 69, 88, 108, 144, 152, 154, 154, 160, 169, 169, 178, 186, 186, 196, 415, 441, 441]}, "(ζ, ζ, 0)": {"ζ = 0": [0, 0, 0, 58, 58, 78, 80, 81, 87, 133, 136, 147, 151, 151, 158, 170, 171, 175, 184, 188, 193, 409, 431, 437], "ζ = 1/8*": [18, 23, 37, 58, 63, 72, 78, 81, 89, 128, 136, 143, 151, 154, 158, 170, 171, 175, 185, 188, 193, 406, 433, 437], "ζ = 1/4*": [32, 44, 55, 58, 63, 70, 73, 80, 88, 126, 135, 138, 152, 157, 160, 169, 171, 175, 186, 189, 192, 404, 434, 439], "ζ = 3/8*": [43, 48, 49, 54, 56, 60, 68, 83, 101, 126, 133, 142, 153, 159, 161, 167, 169, 177, 187, 188, 192, 409, 433, 443], "ζ = 1/2": [43, 44, 45, 47, 53, 53, 75, 79, 112, 121, 136, 144, 155, 158, 162, 166, 167, 178, 186, 188, 193, 412, 433, 445]}, "(0, 0, ζ)": {"ζ = 0": [0, 0, 0, 58, 58, 79, 80, 80, 88, 133, 136, 147, 151, 151, 158, 170, 170, 179, 184, 184, 196, 415, 431, 431], "ζ = 1/4*": [15, 15, 26, 58, 58, 76, 78, 78, 85, 134, 139, 143, 151, 151, 159, 170, 170, 179, 184, 184, 196, 415, 433, 433], "ζ = 1/2*": [29, 29, 50, 57, 57, 69, 73, 73, 81, 131, 139, 145, 152, 152, 160, 170, 170, 179, 185, 185, 196, 415, 436, 436], "ζ = 3/4*": [40, 40, 54, 54, 62, 67, 67, 67, 80, 118, 143, 150, 153, 153, 160, 169, 169, 178, 186, 186, 196, 415, 439, 439], "ζ = 1": [45, 45, 53, 53, 60, 64, 64, 69, 88, 108, 144, 152, 154, 154, 160, 169, 169, 178, 186, 186, 196, 415, 441, 441]}}, "density_of_states": {"bin_width_cm-1": 25, "percent_of_modes": [0, 7, 20, 8, 5, 10, 20, 16, 0, 0, 0, 0, 0, 0, 0, 0, 4, 8]}, "mean_frequency_cm-1": 158, "mean_frequency_by_element_cm-1": {"Cu": 127, "Be": 414, "Sn": 132, "Te": 117}, "debye_temperature_of_the_mean_frequency_K": 304, "widest_gap_cm-1": 203, "branch_groups": [{"branches": 21, "range_cm-1": [0, 196], "kinetic_energy_percent": {"Te": 57, "Cu": 29, "Sn": 14}}, {"branches": 1, "range_cm-1": [399, 415], "kinetic_energy_percent": {"Be": 96}}, {"branches": 2, "range_cm-1": [431, 445], "kinetic_energy_percent": {"Be": 96}}], "zero_point_energy_meV_per_atom": 29.4, "vibrational_free_energy_meV_per_atom": {"50 K": 28, "100 K": 23, "200 K": -1, "298 K": -35, "600 K": -184, "1000 K": -440}, "vibrational_entropy_J_per_K_mol_atoms": {"50 K": 6.1, "100 K": 15.5, "200 K": 29.1, "298 K": 38.1, "600 K": 54.9, "1000 K": 67.5}, "isochoric_heat_capacity_J_per_K_mol_atoms": {"50 K": 9.8, "100 K": 17.0, "200 K": 21.8, "298 K": 23.3, "600 K": 24.5, "1000 K": 24.8}, "isochoric_specific_heat_at_298_K_J_per_g_K": 0.244, "mean_on_site_force_constant_N_per_m": {"Cu": 70, "Be": 93, "Sn": 150, "Te": 128}, "rms_displacement_along_one_axis_at_298_K_Å": {"Cu": 0.124, "Be": 0.115, "Sn": 0.102, "Te": 0.1}, "rms_displacement_along_one_axis_at_0_K_Å": {"Cu": 0.051, "Be": 0.072, "Sn": 0.039, "Te": 0.039}, "rms_displacement_by_axis_at_298_K_Å": {"Cu": {"c": 0.123, "perpendicular to c": 0.125}, "Be": {"c": 0.114, "perpendicular to c": 0.116}, "Sn": {"c": 0.1, "perpendicular to c": 0.103}, "Te": {"c": 0.1, "perpendicular to c": 0.1}}}, "ground_state": {"method": "r²SCAN+rVV10", "program": "dft", "energy_above_hull_meV_per_atom": 15, "magnetic_order": "none"}, "notes_on_the_results": {"notes": ["The zone's boundary is listed only where a wave doubles the cell. The softest mode there has 56% of its kinetic energy on Te, 26% on Sn and 17% on Cu, and moves the atoms mostly perpendicular to c."]}, "run_times": {"this_property": ["r²SCAN+rVV10 single point (8 atoms, 256 k-points): 30 s on 4 vCPUs (AMD EPYC).", "r²SCAN+rVV10 single point, 58 runs: from 15 s (8 atoms, 256 k-points) to 1.9 min (16 atoms, 128 k-points) on 16 vCPUs, summing to 33 min.", "r²SCAN DFPT permittivity and Born charges with their ground state (8 atoms, 200 k-points, further k-points of its own for the field's response): 9.4 min on 4 vCPUs (Intel Xeon Platinum 8488C).", "phonopy, phonon spectrum and thermal properties from given force constants (8 atoms): 3 s on 4 vCPUs (AMD EPYC).", "phonopy, phonon density of states from given force constants (8 atoms): 2 s on 4 vCPUs (AMD EPYC).", "phonopy, phonon dispersion from given force constants (8 atoms): 2 s on 4 vCPUs (AMD EPYC).", "Together these used 9.4 vCPU-hours."]}}